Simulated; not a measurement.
{"formula": "MnTiO3", "space_group": "R-3", "property": "the electronic and static permittivities, Born charges and optical vibrations at Γ", "method": {"name": "the dielectric response, starting from the crystal as relaxed in PBE", "program": "our DFT code", "run_in": "PBE", "as_run": ["Our DFT code calculated the response to a field and the vibrations at Γ by perturbation theory in PBE, for the relaxed crystal, in its magnetic order."], "by_quantity": ["birefringence: PBE, of the electrons alone, at long wavelengths; in size", "refractive index: PBE, of the electrons alone, at long wavelengths"], "in_general": "Perturbation theory gives the electronic permittivity and, except in most magnets, the Born charges. Where it can't take the ground state's functional, another stands in. Harmonic vibrations give the ions' part. Against measurements, r²SCAN's electronic permittivity was typically 5% off (HSE06's 2%), at worst 31% high or 66% low, and the top frequency 3%. Across 120 crystals, r²SCAN's static permittivity was typically 4% off below 20, and 21% above. Our DFT code gives the electrons' response and force constants. A repeat uses VASP. Our own scripts take slopes where runs give only forces or Berry phases, impose symmetry and sum rules, find the modes, and apply Gonze and Lee's formulas.", "caveats": ["In our tests r²SCAN's ε∞ was 7% above measurement in GaAs, but 29% in Cu₂O, whose band edge has d states."]}, "notes": ["Our DFT code calculated the response to a field and the vibrations at Γ by perturbation theory in PBE, for the relaxed crystal, in its magnetic order."], "caution": "Some of these results are doubtful; see the notes after them.", "structure": {"cell": {"a": 5.137, "c": 14.322}, "sites": [["Mn", "6c", 0, 0, 0.1429], ["Ti", "6c", 0, 0, 0.3536], ["O", "18f", 0.0148, 0.3716, 0.9218]], "relaxed_in": "PBE", "starting_structure": "a measured one from the Crystallography Open Database"}, "values": {"electronic_permittivity": 8.55, "static_permittivity": 29.4, "refractive_index": 2.923, "birefringence": 0.148, "lowest_optical_vibration_at_Γ_in_cm⁻¹": 149, "highest_vibration_at_Γ_without_the_longitudinal_shift_in_cm⁻¹": 625, "highest_vibration_at_Γ_with_the_longitudinal_shift_in_cm⁻¹": 655}, "notes_on_the_results": {"notes": ["Electronic permittivity ε∞, with the ions held: 8.83 in the plane of a and b and 7.97 along c, with a mean of 8.55. Well below the gap and above the vibrations, the mean gives a refractive index of 2.923, and the birefringence is 0.148, with the lower index for a field along c. In PBE, whose gaps are usually too narrow, the least direct gap is only 1.45 eV, so the index and the figures that follow from it may be too large. In our tests r²SCAN's ε∞ was 7% above measurement in GaAs, but 29% in Cu₂O, whose band edge has d states.", "Born charges in e, as means over directions: Mn +2.70, Ti +5.16 (principal values +3.73, +5.87 and +5.87), O −2.62 (principal values −3.91, −2.58 and −1.37).", "Static permittivity, with the ions free and the cell held: 32.2 in the plane of a and b and 23.9 along c, with a mean of 29.4. Of the 20.9 that the ions add to the mean, 8.38 comes from the vibration at 260 cm⁻¹ (kinetic energy 72% O and 23% Ti), 4.02 from that at 201 cm⁻¹ (54% Mn and 44% O) and 2.60 from that at 378 cm⁻¹ (91% O). The lowest vibration that adds 0.1 or more is at 193 cm⁻¹ (57% Mn, 23% Ti and 19% O), and adds 2.29. The polar vibrations' mean frequency, weighted by what each adds and taken over inverse squares, is 256 cm⁻¹.", "Optical vibrations at Γ, without the longitudinal shift, run from 149 to 625 cm⁻¹, and number 27. The lowest one's kinetic energy is 90% Mn, and the highest one's 94% O. With the field that a long polar wave brings, the highest frequency in any direction is 655 cm⁻¹, and that vibration's kinetic energy is 84% O and 16% Ti."], "on_the_method": {"caveats": ["In PBE, whose gaps are usually too narrow, the least direct gap is only 1.45 eV, so the index and the figures that follow from it may be too large."]}}, "run_times": {"this_calculation": ["Our DFT code, PBE DFPT Γ-point phonons, permittivity and Born charges with their ground state (10 atoms, 6×6×6 k-mesh, 6×6×6 k-mesh for the field's response in a reduced basis, spin-polarised): 2.7 min on 16 vCPUs (AMD EPYC)."]}}